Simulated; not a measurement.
{"formula": "CaMg2Ni2", "space_group": "I4/mmm", "property": "electric field gradients and quadrupole couplings", "method": {"name": "r²SCAN", "program": "our DFT code", "known_error": "In our tests on 74 crystals, 83 quadrupole couplings of various elements lay typically 10% from the measured ones, and within 25% four times in five, though small ones can be far off."}, "notes": ["The gradients are for atoms at rest. Vzz is the tensor's principal value of largest size. A coupling is the size of eQVzz/h, for the isotope's tabulated quadrupole moment Q (Stone, IAEA, INDC(NDS)-0833, 2021).", "The gradient at Ni is less sure than the known error says. In our repeats of gradients over 0.3 × 10²¹ V/m² that passed our other checks, our DFT code's and VASP's sizes differed by over a quarter at 17 of 48 sites of Ni and 12 of 44 of Ir, against 4% of all others."], "caution": "Some of these results are doubtful; see the notes after them.", "structure": {"cell": {"a": 4.152, "c": 10.962}, "sites": [["Ca", "2a", 0, 0, 0], ["Mg", "4d", 0, 0.5, 0.25], ["Ni", "4e", 0, 0, 0.3979]], "relaxed_in": "r²SCAN", "starting_structure": "a calculated one from the Open Quantum Materials Database"}, "values": {"sites": {"Ca": {"Vzz_1e21_V_per_m2": 2.24, "asymmetry": 0.0, "isotope": "43Ca", "quadrupole_coupling_size_MHz": 2.21, "highest_NQR_line_MHz": 0.474}, "Mg": {"Vzz_1e21_V_per_m2": 0.08, "asymmetry": 0.0, "Vzz_axis": "along c", "isotope": "25Mg", "quadrupole_coupling_size_MHz": 0.383, "highest_NQR_line_MHz": 0.115}, "Ni": {"Vzz_1e21_V_per_m2": 2.44, "asymmetry": 0.0, "isotope": "61Ni", "quadrupole_coupling_size_MHz": 9.55, "highest_NQR_line_MHz": 4.78}}}, "ground_state": {"method": "r²SCAN", "program": "our DFT code", "energy_above_hull_meV_per_atom": 109, "magnetic_order": "none"}, "notes_on_the_results": {"notes": ["At Mg, a coarser mesh of k-points changes the gradient by 12%.", "At Ca and Ni, a coarser mesh of k-points may change the gradient by up to a quarter, or by 0.04 × 10²¹ V/m² where it is small."]}, "run_times": {"this_property": ["Our DFT code, r²SCAN single point with electric field gradients, 2 runs (5 atoms): 17 s (1,944 k-points) and 34 s (4,000 k-points) on 4 vCPUs (Intel Xeon)."]}}